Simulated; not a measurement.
{"material": "amorphous Si₆₂La₃₈ oxide", "nominal_atomic_percent": {"La": 13.52, "O": 64.41, "Si": 22.06}, "how_its_cells_were_made": "The learned potential PET-MAD-S 1.6 cooled 6 melts of about 103 atoms (starting temperature 3900 to 4200 K) at 86 to 92 K/ps, with its pressure corrected to DFT's, to 45% of their starting temperature, and then to 300 K in a few ps. VASP, in r²SCAN+rVV10 without spin, then relaxed each glass's atoms and volume at 0 K. Springs kept the hot anions from pairing. So fast a quench leaves more disorder than a real glass has, and the composition may really crystallise or unmix.", "cell": "Number 5 of 6. One cell's values scatter about the glass's.", "atoms_in_the_cell": {"La": 14, "O": 67, "Si": 23}, "structure": {"method": "A learned potential's quench, last relaxed in r²SCAN+rVV10 by our DFT code.", "cubic_cell_side_angstrom": 11.346, "positions_angstrom": {"La": [[1.29, 11.17, 4.25], [1.47, 9.7, 10.16], [0.86, 6.05, 2.5], [7.0, 11.22, 6.62], [8.04, 4.37, 6.28], [8.12, 7.84, 2.92], [4.24, 0.41, 0.76], [2.96, 7.16, 8.15], [3.45, 0.69, 7.52], [11.18, 0.73, 0.96], [5.29, 7.72, 0.04], [1.0, 3.9, 6.51], [8.71, 9.66, 9.81], [8.21, 5.96, 10.65]], "O": [[3.15, 5.11, 6.77], [7.58, 7.89, 0.73], [5.22, 10.22, 7.86], [7.49, 7.16, 6.59], [6.22, 1.09, 4.38], [8.26, 2.01, 6.71], [10.96, 10.19, 2.65], [3.95, 3.91, 0.5], [8.2, 5.19, 1.78], [11.29, 1.56, 3.32], [6.8, 7.71, 9.28], [8.73, 1.75, 3.82], [7.76, 2.86, 9.1], [8.43, 9.46, 7.32], [9.61, 7.44, 9.4], [2.23, 2.66, 5.01], [8.22, 3.07, 0.71], [6.33, 1.64, 10.8], [3.74, 9.08, 1.03], [10.31, 7.65, 2.22], [6.02, 5.39, 11.19], [8.31, 0.32, 8.64], [1.41, 1.87, 7.73], [0.98, 7.26, 9.37], [10.27, 2.22, 8.47], [10.06, 3.79, 2.81], [10.92, 6.16, 7.33], [5.65, 1.5, 8.1], [2.11, 9.97, 7.81], [3.78, 5.9, 10.02], [2.12, 3.66, 2.52], [2.22, 1.94, 0.58], [5.93, 10.06, 10.57], [7.54, 5.4, 8.36], [7.88, 5.67, 4.25], [9.76, 7.77, 5.5], [2.35, 9.3, 3.52], [0.52, 0.6, 9.98], [5.8, 5.89, 2.7], [3.16, 6.4, 2.65], [4.6, 6.44, 5.0], [5.21, 6.48, 7.5], [10.6, 3.01, 0.34], [4.86, 10.79, 2.77], [4.15, 4.24, 3.92], [5.1, 3.58, 9.51], [6.79, 3.43, 3.31], [3.91, 8.66, 9.58], [10.33, 5.25, 0.61], [10.42, 3.27, 5.32], [0.9, 3.28, 9.75], [3.95, 0.14, 5.3], [8.8, 0.5, 0.13], [11.02, 9.65, 8.56], [6.91, 1.2, 1.88], [0.83, 8.24, 6.49], [3.87, 1.73, 3.17], [0.45, 6.08, 4.89], [1.4, 4.67, 0.38], [10.66, 9.57, 0.15], [10.7, 5.12, 9.6], [3.67, 11.2, 9.8], [0.17, 10.79, 6.11], [1.96, 10.8, 1.34], [5.79, 4.27, 6.18], [1.23, 8.32, 1.36], [7.66, 9.2, 4.84]], "Si": [[7.15, 4.97, 3.0], [9.46, 4.0, 1.31], [6.75, 6.76, 8.0], [0.58, 9.74, 7.24], [7.2, 1.87, 3.33], [3.08, 3.06, 3.72], [4.68, 4.71, 10.6], [10.19, 2.56, 3.9], [2.46, 9.33, 1.95], [2.44, 3.47, 0.89], [6.19, 2.4, 9.31], [10.91, 6.62, 8.96], [0.04, 4.24, 10.84], [8.36, 8.44, 6.09], [7.66, 1.56, 0.44], [0.44, 1.89, 9.04], [4.81, 10.04, 9.41], [4.69, 5.41, 6.29], [4.71, 0.49, 3.94], [8.73, 1.81, 8.25], [4.35, 5.81, 3.51], [11.16, 7.09, 5.96], [11.03, 8.97, 1.62]]}}, "density": {"method": "The volume that VASP's r²SCAN+rVV10 gave after the learned potential's quench.", "known_error": "It was 4% from the measured density (root mean square) in 45 oxide glasses and dense films.", "g_per_cm3": 4.16}, "thermal_conductivity": {"method": "Calculated by the harmonic theory of Allen and Feldman, in r²SCAN+rVV10 without spin, by our plane-wave PAW DFT code. That relaxed the cell's atoms again at its volume, to 0.003 eV/Å, and found its force constants by perturbation theory, at 500 eV and Γ. They were interpolated to 4×4×4 wavevectors, with the long-ranged forces of the Born charges. A mode's diffusivity sums its couplings to the others by the heat flux, and we gave that sum's delta function a Gaussian's standard deviation of 1.2 meV, which is four spacings of the lower half of the modes. The modes have Bose–Einstein statistics, and the structure is frozen at every temperature. Anharmonicity, the long free paths of sound waves, any electrons' heat and a film's interfaces are left out.", "known_error": "It usually reads low, and it failed its check on films. For about 55 bulk oxide glasses at room temperature, it gave a median 0.8 of the measured value, and 0.65 to 1.1 for eight in ten. About a quarter of those were measured as diffusivities, which we multiplied by our own heat capacities. For 19 oxide and nitride films the median was 0.8 too, but that range was 0.5 to 1.6, and it predicted the changes between one laboratory's films no better than assuming none. In–Zn and In–Ga–Zn oxides read 0.45 to 0.75, and no oxide of Hf or Zr could be checked. Other temperatures are nearly unchecked, and the cold values can be much lower still, as Si₃N₄'s was at 100 K.", "at_300_k_w_per_m_k": 0.582, "along_x_y_and_z_at_300_k_w_per_m_k": [0.63, 0.533, 0.583], "by_temperature_w_per_m_k": {"100 K": 0.318, "150 K": 0.419, "200 K": 0.491, "250 K": 0.543, "300 K": 0.582, "400 K": 0.637, "500 K": 0.671, "600 K": 0.694}}, "dielectric_response": {"method": "Perturbation theory in r²SCAN+rVV10 by our DFT code, on a shifted 2×2×2 mesh, with the ions' part from the harmonic modes at Γ. One soft mode can dominate that part in a cell.", "known_error": "These weren't themselves checked against measurements. In 356 oxide cells both constants were a median 2% above those of a method in VASP, whose static constant erred by about 25% against measured oxides. That one was 1.6 to 1.8 times too high for five of nine films with much La or Zr, and only 0.4 to 0.6 of the four highest measured constants, those of Nb₂O₅, SrTa₂O₆, LaLuO₃ and a bismuth borate.", "electronic_dielectric_constant": 3.04, "static_dielectric_constant": 11.2, "mean_born_charges_e": {"La": 4.0, "O": -1.95, "Si": 3.24}}, "run_times": ["r²SCAN+rVV10 relaxation, perturbation theory with a field and Allen–Feldman sums in our DFT code (104 atoms): 617 s on 16 vCPUs (AMD EPYC)."]}